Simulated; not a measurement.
{"formula": "GaAlCrF6", "space_group": "C2", "property": "band gap and magnetic moments under pressure", "method": {"name": "r²SCAN+U (U = 1 eV on Cr), from cells of slightly less and more volume with the shape and atoms relaxed, at 0 K", "program": "dft", "known_error": "In our tests of r²SCAN on nine mostly stiff crystals without moments, the gap's dE/d ln V was on average 1.0 eV from the measured one and its dE/dP 7 meV per GPa, though a soft crystal's error per GPa can be many times that, and those tests say nothing of a magnet's slopes."}, "notes": ["The remaining notes are on the crystal's structure and ground state.", "In our tests on five chlorides and bromides, the gap in r²SCAN with a U was up to 1.5 eV too narrow. We have tested no fluoride, whose gap may be several eV too narrow.", "r²SCAN+U can choose the wrong magnetic order, or give one to a crystal that really has none."], "caution": "Some of these results are doubtful; see the notes after them.", "values": {"gap_slope_with_pressure_meV_per_GPa": -34.9, "gap_slope_with_log_volume_eV": 0.93, "least_direct_gap_slope_with_log_volume_eV": 0.88, "log_moment_slope_with_log_volume": 0.01, "hydrostatic_bulk_modulus_GPa": 26.5}, "structure": {"cell": {"a": 5.582, "b": 8.828, "c": 5.471, "beta": 90.83}, "sites": [["Ga", "2a", 0, 0, 0], ["Al", "2b", 0, 0.3118, 0.5], ["Cr", "2b", 0, 0.6501, 0.5], ["F", "4c", 0.1147, 0.4693, 0.6887], ["F", "4c", 0.1252, 0.176, 0.7085], ["F", "4c", 0.215, 0.8043, 0.6592]], "relaxed_in": "r²SCAN+U (U = 1 eV on Cr)", "starting_structure": "a calculated one from the Alexandria database"}, "ground_state": {"method": "r²SCAN+U", "program": "dft", "energy_above_hull_meV_per_atom": 162, "band_gap_eV": 2.34, "magnetic_order": "ferromagnetic", "kind_of_order_is_decided_in_this_method": false}, "notes_on_the_results": {"notes": ["With 2% less and more volume (steps of 0.02 in ln V), and the shape and atoms relaxed, in the same magnetic order, the pressure changes by +0.56 and −0.50 GPa, which is a bulk modulus of 26.5 GPa. Each 1% of volume changes a by 0.07%, b by 0.13% and c by 0.79%, and the angles too.", "The r²SCAN+U gap changes by −19 meV when squeezed and by +18 meV when stretched, so dE/d ln V is 0.93 eV and dE/dP is −34.9 meV per GPa.", "The least direct gap changes by −18 meV when squeezed and by +17 meV when stretched, so its dE/d ln V is 0.88 eV and its dE/dP is −33.2 meV per GPa.", "The integral of the spin density's size, which is 0.45 μB per atom, changes by −0.02% when squeezed and by +0.02% when stretched, so d ln m/d ln V is 0.01. The net moment doesn't change.", "A slope of under 1 eV in the volume is within the method's error, so even its sign is unsure.", "The remaining notes are on the crystal's structure and ground state.", "The magnetic order is undecided, since the lowest states are too close to rank with confidence.", "The gap depends on the order: in r²SCAN+U and on the same k-points, another state, with opposed spins and no net moment, has a gap that is 0.07 eV wider."]}, "run_times": {"this_property": ["r²SCAN+U relaxation in a fixed cell, 9 runs (9 atoms, 300 k-points, spin-polarised): from 16 s (1 step) to 43 s (6 steps) on 16 vCPUs (AMD EPYC), summing to 4.2 min.", "r²SCAN+U single point with band energies, 3 runs (9 atoms, 300 k-points, spin-polarised): from 13 s (bands at 48 k-points) to 20 s (bands at 49 k-points) on 16 vCPUs (AMD EPYC), summing to 48 s.", "Together these used 80 vCPU-minutes."]}}